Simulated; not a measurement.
{"formula": "Mg3AlB8", "space_group": "P6/mmm", "property": "relaxed structure and formation energy", "method": {"name": "r²SCAN", "program": "dft", "known_error": "On alloys and other crystals with few anions or none in our tests, it missed measured formation enthalpies by 0.05 eV per atom and volumes by 1.5% on average. Its competing phases and elements may have used any of our builds. Put on one zero, their energies agreed within 0.13 meV per atom in nine of ten, but about one magnetic run in fifty ended in another state."}, "notes": ["A learned potential took the relaxation's first steps, and DFT finished it. No distortion of lower symmetry was looked for, except any that an order of spins or orbitals brings, so the crystal may be unstable against one.", "The hull is built from a list of measured and predicted phases of these elements, in the same method. Most of those were relaxed by a learned potential and then loosely by DFT, which in a few left the potential's cell as it was.", "The states at the Fermi level are averaged over about 0.1 eV.", "A label such as Mg1 counts that element's sites, in the structure's order.", "The formation energy is relative to hcp Mg, fcc Al and α-rhombohedral B.", "Our list of phases has no other structure of this formula, so none was compared."], "structure": {"cell": {"a": 3.048, "c": 13.76}, "sites": [["Mg", "1a", 0, 0, 0], ["Mg", "2e", 0, 0, 0.2528], ["Al", "1b", 0, 0, 0.5], ["B", "4h", "1/3", "2/3", 0.1276], ["B", "4h", "1/3", "2/3", 0.3859]], "relaxed_in": "r²SCAN", "before_relaxation": {"source": "a calculated one, made by putting other elements into a structure from the Materials Project or the Crystallography Open Database and relaxing it with the learned potential PET-OMat", "space_group": "P6/mmm", "cell": {"a": 3.057, "c": 13.754}, "sites": [["Mg", "1a", 0, 0, 0], ["Mg", "2e", 0, 0, 0.2521], ["Al", "1b", 0, 0, 0.5], ["B", "4h", "1/3", "2/3", 0.1276], ["B", "4h", "1/3", "2/3", 0.3853]]}}, "values": {"formation_energy_eV_per_atom": -0.183, "energy_above_hull_meV_per_atom": 0, "cohesive_energy_eV_per_atom": 5.04, "band_gap_eV": 0.0, "states_at_fermi_level_per_eV_per_atom": 0.16, "unenhanced_sommerfeld_coefficient_mJ_per_K2_per_mol_of_atoms": 0.39, "density_g_per_cm3": 2.8, "volume_Å3_per_atom": 9.23, "magnetic_order": "none", "dimensions_of_bonding": 3, "is_polar": false, "nearest_neighbours_Å": {"B–B": 1.76, "Al–B": 2.36, "Mg–B": 2.46}, "neighbours": {"Mg1": "12 B at 2.49 Å and 6 Mg at 3.05 Å", "Mg2": "12 B (6 at 2.46 and 6 at 2.54 Å) and 6 Mg at 3.05 Å", "Al": "12 B at 2.36 Å", "B1": "3 B at 1.76 Å and 6 Mg (3 at 2.46 and 3 at 2.49 Å)", "B2": "3 B at 1.76 Å, 3 Al at 2.36 Å and 3 Mg at 2.54 Å"}, "shortest_distances_of_other_pairs_Å": {"Al–Al": 3.05, "Mg–Al": 3.4}, "lowest_mixture_of_other_formulas": [{"formula": "Mg4AlB10", "space_group": "P6/mmm", "share_of_atoms": 0.833, "formation_energy_eV_per_atom": -0.182, "structure_is_from": "the Materials Project"}, {"formula": "MgAlB4", "space_group": "P6/mmm", "share_of_atoms": 0.167, "formation_energy_eV_per_atom": -0.182, "structure_is_from": "the Materials Project"}], "energy_above_that_mixture_meV_per_atom": -1}, "notes_on_the_results": {"notes": ["No moments survive from a start with parallel spins."]}, "run_times": {"relaxation_and_ground_state": ["The learned potential PET-MAD, first guess at the structure, which DFT may not use (12 atoms): 16 s on 4 vCPUs (AMD EPYC).", "r²SCAN single point, 4 runs (12 atoms): from 5 s (432 k-points, light settings) to 10 s (1,024 k-points) on 4 vCPUs (AMD EPYC), summing to 31 s.", "r²SCAN relaxation (12 atoms, 432 k-points, 6 steps): 7 s on 16 vCPUs (AMD EPYC).", "r²SCAN single point with band energies (12 atoms, 507 k-points, bands at 164 k-points): 5 s on 16 vCPUs (AMD EPYC).", "Together these used 6.3 vCPU-minutes."]}}